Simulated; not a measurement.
{"formula": "As2Se3", "space_group": "C2/m", "property": "point defect", "of": {"defect": "Cr on As's site", "site": ["As", "4i", 0.2955, 0, 0.8623]}, "method": {"name": "HSE06 supercell at one k-point, with the atoms relaxed from where r²SCAN+rVV10 left them after a search in PBEsol, and corrected for its size, with r²SCAN+rVV10's changes of energy in a larger supercell of 100 atoms", "program": "VASP 6.6.1, with our DFT code for the band gap and the permittivities, and pydefect 0.10.1 for the correction", "known_error": "Twelve levels of V to Ni in five semiconductors, none an oxide or halide, lay 0.2 eV too near the valence band on average and up to 0.75; those tests had no larger supercell and no relaxation in the hybrid."}, "notes": ["Where Cr has a partly filled d or f shell, its levels are less sure, since its starting structures and spins are r²SCAN's, and a hybrid too can misplace such a shell.", "Only the nearest neighbours are listed, so longer bonds may be left out. An element's sites are numbered in the order in which the structure lists them.", "The remaining notes are on the crystal's structure and ground state.", "The measured crystal that matches it was made under high pressure, and may be only metastable at normal pressure.", "A real form can lie above another if it is made at high pressure or temperature. DFT can also misrank two forms, as r²SCAN puts rutile above anatase, and hcp Co above bcc."], "caution": "Some of these results are doubtful; see the notes after them.", "values": {"host_band_gap_eV": 1.01, "stable_charges": [0], "transition_levels": []}, "structure": {"cell": {"a": 13.679, "b": 3.734, "c": 9.503, "beta": 94.74}, "sites": [["As", "4i", 0.1154, 0, 0.4328], ["As", "4i", 0.2955, 0, 0.8623], ["Se", "4i", 0.1309, 0, 0.9661], ["Se", "4i", 0.2728, 0, 0.3346], ["Se", "4i", 0.4665, 0, 0.7111]], "relaxed_in": "r²SCAN+rVV10", "starting_structure": "a measured one from the Crystallography Open Database"}, "ground_state": {"method": "r²SCAN+rVV10", "program": "our DFT code", "energy_above_hull_meV_per_atom": 14, "magnetic_order": "none"}, "notes_on_the_results": {"notes": ["Charges from +3 to −1 were calculated, in a supercell of 50 atoms whose images lie 9.5 Å apart. There, at one mean-value k-point, away from Γ, VASP relaxed 64 defect structures with PBEsol, and then, with r²SCAN+rVV10, the best at each charge that the defect held. A relaxation stops, often at its first step in the second functional, once it is predicted to gain under 4 meV more in the first or 8 meV in the second, and that gain is counted. One that runs out of steps may have up to 50 meV left. The size correction (after Kumagai and Oba) uses a static permittivity of 13 to 99 by axis. Each of two sites of As had its own search through the charges. The numbers here are for the site As2, on which the defect costs least in r²SCAN+rVV10, to within 0.05 eV, at a charge of 0.", "VASP then relaxed the perfect cell and four of the defect's structures in HSE06, on the same lattice but without dispersion forces. The perfect cell's atoms moved by up to 0.03 Å, which gained 0.11 eV, and the defect's structures were given the same moves beforehand. The valence-band top is the perfect cell's highest level, moved by r²SCAN's step from its k-point to the true top. The gap of 1.01 eV is HSE06's by our DFT code on r²SCAN's structure, less the 0.05 eV by which relaxing narrowed it at the cell's k-point.", "With r²SCAN+rVV10, VASP also relaxed the states that are stable or nearly so in a larger supercell, of 100 atoms whose images lie 13.7 Å apart, and corrected them likewise. That changed their energies by +0.14 eV at 0. HSE06 wasn't run in that cell, and its energies at those charges are given the same changes.", "The defect is neutral at every Fermi level, with no level found in the gap. No positive state was found to be stable in the gap. No negative state was found to be stable in the gap.", "Counting from the valence-band top, the study from r²SCAN+rVV10's energies, in HSE06's gap of 1.06 eV on r²SCAN's structure, has no level in the gap.", "At a charge of 0, with three unpaired electrons and 86% of the atoms' spin on one Cr, it has 6 Se at 2.52 to 2.58 Å, where As had 6 Se at 2.51 to 2.85 Å.", "In HSE06 some of the charge is in a band at a charge of +2, so that state is left out.", "The defect's own relaxation in HSE06 gained 0.15 eV at +3, 0.01 eV at 0 and 0.34 eV at −1.", "The levels on the other site are only for information, and are from r²SCAN+rVV10's energies in the first supercell, counted from HSE06's valence-band top. On As1 it costs 0.98 eV more in mid-gap, and has (0/−1) at 0.73 eV.", "These further numbers aren't settled. A state at a charge of +2 isn't counted, since some of the charge is in a band. If it is counted, then by HSE06's own states, at +3, +2, 0 and −1, (+2/0) lies 0.09 eV above the valence-band top. The energy of so spread a hole depends on the cell. At its one k-point, the perfect crystal's highest filled level lies 0.13 eV below the valence-band top, and the hole gains up to 0.11 eV by exchange with itself.", "The remaining notes are on the crystal's structure and ground state.", "The crystal lies 14 meV per atom above another structure of this formula, a measured one (COD 9011471) in space group P2_1/c, whose strongest bonds, judged by their lengths, form layers.", "At its size, the gap in r²SCAN+rVV10 is typically 20 to 40% too narrow, by our tests, and can be under half the real one."]}, "run_times": {"this_property": ["Our DFT code, r²SCAN single point, 2 runs (10 atoms): 6 s (40 k-points) and 14 s (160 k-points) on 4 vCPUs (AMD EPYC).", "Our DFT code, r²SCAN single point with band energies, 2 runs (10 atoms, 108 k-points): 7 s (bands at 67 k-points) and 11 s (bands at 157 k-points) on 16 vCPUs (AMD EPYC).", "Our DFT code, r²SCAN single point with band energies, 5 runs (10 atoms): from 9 s (108 k-points, bands at 10 k-points) to 18 s (108 k-points, bands at 55 k-points) on 4 vCPUs (AMD EPYC), summing to 65 s.", "Our DFT code, HSE06 single point with band energies (10 atoms, 81 k-points, bands at 13 k-points): 4.7 min on 16 vCPUs (AMD EPYC).", "Our DFT code, r²SCAN DFPT Γ-point phonons, permittivity and Born charges with their ground state (10 atoms, 108 k-points, 450-point k-mesh for the density and further k-points of its own for the field's response): 3.0 min on 16 vCPUs (AMD EPYC).", "pydefect, finite-size charge corrections, 65 runs: 2 to 4 s each on 4 vCPUs, summing to 3.0 min.", "Its runs, timed or not, include those on the perfect crystal, and the semilocal search for the defect's structures."]}}